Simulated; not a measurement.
{"formula": "PbMgSn2Br8", "space_group": "P2/m", "property": "relaxed structure and formation energy", "method": {"name": "r²SCAN+rVV10", "program": "dft"}, "notes": ["A learned potential took the relaxation's first steps, and DFT finished it. No distortion of lower symmetry was looked for, except any that an order of spins or orbitals brings, so the crystal may be unstable against one.", "The values with spin–orbit coupling rest on a further run, with no atom moved. All the others leave it out. In our tests on four compounds of Pb, formation energies lay 0.12 eV per atom below measured enthalpies on average without the coupling, and 0.03 below with it.", "The hull is built from a list of measured and predicted phases of these elements, in the same method. Most of those were relaxed by a learned potential and then loosely by DFT, which in a few left the potential's cell as it was.", "Without spin–orbit coupling, which lowers free atoms of Tl, Pb, Bi and Po, the cohesive energy is too high.", "A label such as Br1 counts that element's sites, in the structure's order.", "Our list of phases has no other structure of this formula, so none was compared.", "Without spin–orbit coupling, the gap in r²SCAN+rVV10 of a halide of Tl or Pb is typically about 10% too narrow.", "With spin–orbit coupling a gap in r²SCAN+rVV10 is usually too narrow, so it needn't be nearer the real one than the gap without."], "structure": {"cell": {"a": 6.567, "b": 8.587, "c": 6.935, "beta": 90.47}, "sites": [["Pb", "1a", 0, 0, 0], ["Mg", "1b", 0, 0.5, 0], ["Sn", "2l", 0.5, 0.2627, 0.5], ["Br", "2m", 0.2533, 0, 0.6421], ["Br", "2n", 0.2255, 0.5, 0.673], ["Br", "4o", 0.2415, 0.2759, 0.1446]], "relaxed_in": "r²SCAN+rVV10", "before_relaxation": {"source": "a calculated one from the Alexandria database", "space_group": "P2/m", "cell": {"a": 6.693, "b": 8.771, "c": 7.055, "beta": 90.68}, "sites": [["Pb", "1a", 0, 0, 0], ["Mg", "1b", 0, 0.5, 0], ["Sn", "2l", 0.5, 0.2624, 0.5], ["Br", "2m", 0.2642, 0, 0.6524], ["Br", "2n", 0.2404, 0.5, 0.679], ["Br", "4o", 0.2298, 0.2766, 0.1521]]}}, "values": {"formation_energy_eV_per_atom": -1.044, "energy_above_hull_meV_per_atom": 64, "cohesive_energy_eV_per_atom": 3.02, "band_gap_eV": 2.63, "gap_is_direct": false, "least_direct_gap_eV": 2.8, "density_g_per_cm3": 4.71, "volume_Å3_per_atom": 32.59, "magnetic_order": "none", "formation_energy_with_spin_orbit_eV_per_atom": -1.013, "band_gap_with_spin_orbit_eV": 2.27, "least_direct_gap_with_spin_orbit_eV": 2.28, "dimensions_of_bonding": 3, "is_polar": false, "nearest_neighbours_Å": {"Mg–Br": 2.68, "Sn–Br": 2.95, "Pb–Br": 3.0}, "neighbours": {"Pb": "6 Br (2 at 3.00 and 4 at 3.02 Å) [PbBr₆ octahedron, angles 77 to 103°]", "Mg": "6 Br (4 at 2.68 and 2 at 2.72 Å) [MgBr₆ octahedron]", "Sn": "6 Br (2 at 2.95 and 4 at 2.98 Å) [SnBr₆ octahedron, angles 80 to 94°]", "Br1": "2 Sn at 2.95 Å and 1 Pb at 3.00 Å", "Br2": "1 Mg at 2.72 Å and 2 Sn at 2.98 Å", "Br3": "1 Mg at 2.68 Å, 1 Sn at 2.98 Å and 1 Pb at 3.02 Å"}, "lowest_mixture_of_other_formulas": [{"formula": "SnBr2", "space_group": "Pnma", "share_of_atoms": 0.5, "formation_energy_eV_per_atom": -0.832, "structure_is_from": "the Materials Project"}, {"formula": "MgBr2", "space_group": "P-3m1", "share_of_atoms": 0.25, "formation_energy_eV_per_atom": -1.71, "structure_is_from": "the Materials Project"}, {"formula": "PbBr2", "space_group": "Pnma", "share_of_atoms": 0.25, "formation_energy_eV_per_atom": -1.055, "structure_is_from": "the Materials Project"}], "energy_above_that_mixture_meV_per_atom": 64}, "notes_on_the_results": {"notes": ["Through its 6 Br, Pb shares edges with 2 Mg, and corners with 8 Sn. Through its 6 Br, Mg shares edges with 2 Pb, and corners with 8 Sn. Through its 6 Br, Sn shares edges with 2 Sn, and corners with 4 Pb and 4 Mg.", "The formation energy is relative to fcc Pb, hcp Mg, grey Sn and solid Br₂.", "No moments survive from a start with parallel spins.", "The band gap is indirect, from the zone-boundary point k = (0.5, 0, 0) to a point near k = (0.22, 0.48, 0.23). The least direct gap lies at a point near k = (0.23, 0.48, 0.18). Here k is in the reciprocal axes of the conventional cell."], "on_the_method": {"known_error": "On compounds with a large volume per atom in our tests, it missed measured formation enthalpies by 0.06 eV per atom and volumes by 1.7% on average. Its competing phases and elements may have used any of our builds. Put on one zero, their energies agreed within 0.13 meV per atom in nine of ten, but about one magnetic run in fifty ended in another state."}}, "run_times": {"relaxation_and_ground_state": ["The learned potential PET-MAD, first guess at the structure, which DFT may not use (12 atoms): 13 s on 4 vCPUs (AMD EPYC).", "r²SCAN+rVV10 single point, 2 runs (12 atoms): 11 s (16 k-points) and 24 s (24 k-points, spin-polarised) on 4 vCPUs (Intel Xeon).", "r²SCAN+rVV10 single point (12 atoms, 96 k-points): 4 s on 16 vCPUs (AMD EPYC).", "r²SCAN+rVV10 relaxation (12 atoms, 24 k-points, 7 steps): 17 s on 16 vCPUs (Intel Xeon).", "r²SCAN+rVV10 single point with band energies, 3 runs (12 atoms, 24 k-points): from 5 s (bands at 51 k-points) to 11 s (bands at 68 k-points) on 16 vCPUs, summing to 24 s.", "r²SCAN+rVV10+SOC single point with band energies, 2 runs (12 atoms, 16 k-points): 12 s (with a search for the band edges over many further k-points) and 13 s (bands at 14 k-points) on 16 vCPUs (Intel Xeon).", "Together these used 22 vCPU-minutes."]}}